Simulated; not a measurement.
{"title": "Co-reactant's ligand exchange, on α-cristobalite SiO₂(101) with 4.9 single silanols per nm²: first Zr(NMe₂)₄ binds at O–H and loses NMe₂ as HNMe₂; and in this step H₂S replaces the grafted group's NMe₂ with SH, releasing HNMe₂", "sort": "co-reactant's ligand exchange", "process": "Steps of this sort occur in a co-reactant's half-cycle of atomic layer deposition. These molecules and this surface are one of many combinations that were calculated for comparison, and need not be a working process.", "equation": "O–Zr(NMe₂)₃* + H₂S → O–Zr(NMe₂)₂(SH)* + HNMe₂", "notation": "A star marks what is bound to the surface. The atoms before a grafted atom count the surface's hydrogens that its ligands have taken, and it may be bonded to more. NMe₂ is dimethylamido.", "surface": "α-cristobalite SiO₂(101) with 4.9 single silanols per nm², carrying the product of O–H* + Zr(NMe₂)₄ → O–Zr(NMe₂)₃* + HNMe₂. Its Zr atom is bonded to one O and one OH of the face's own", "molecules": ["Zr(NMe₂)₄, tetrakis(dimethylamido)zirconium (TDMAZ)", "H₂S, hydrogen sulfide", "HNMe₂, dimethylamine"], "series": [{"series": "on α-cristobalite SiO₂(101) with 4.9 single silanols per nm²: first M(NMe₂)₄ binds at O–H and loses NMe₂ as HNMe₂; and in this step H₂S replaces the grafted group's NMe₂ with SH, releasing HNMe₂", "what_changes": "the central atom M", "here": "Zr"}, {"series": "on α-cristobalite SiO₂(101) with 4.9 single silanols per nm²: first ZrL₄ binds at O–H and loses L as HL; and in this step H₂S replaces the grafted group's L with SH, releasing HL", "what_changes": "the ligand L", "here": "NMe₂"}, {"series": "on α-cristobalite SiO₂(101) with 4.9 single silanols per nm²: first a precursor of Zr binds at O–H and loses NMe₂ as HNMe₂; and in this step H₂S replaces the grafted group's NMe₂ with SH, releasing HNMe₂", "what_changes": "the rest of the precursor", "here": "Zr(NMe₂)₄"}, {"series": "on α-cristobalite SiO₂(101) with 4.9 single silanols per nm²: first Zr(NMe₂)₄ binds at O–H and loses NMe₂ as HNMe₂; and in this step HY replaces the grafted group's NMe₂ with Y, releasing HNMe₂", "what_changes": "the molecule HY", "here": "H₂S"}], "method": {"slab": "The slab was cut from the bulk crystal, with two sheets of tetrahedra. Its lowest layers are held at the bulk's places, and their cut bonds are capped with H. Its top was annealed with the learned potential PET-MAD-S 1.6, and r²SCAN+rVV10 then chose among several forms. The cell has r²SCAN+rVV10's own lattice constants. For this record DFT relaxed all but the 40 held atoms of the slab's 139 (ZrSi₃₂C₆H₃₃N₃O₆₄), in a periodic cell of 12.86 by 12.86 Å at 99° (1.63 nm²) that is 25 Å high. Any DFT that went into making the slab beforehand, as for its lattice constants, was done in our DFT code, another plane-wave PAW code.", "dft": "Plane-wave PAW DFT in VASP 6.6.1, with a cutoff of 500 eV, the Γ point alone, Gaussian smearing of 0.01 eV and a dipole correction. Each gas is one molecule in a box, at the same cutoff. The PAW datasets are VASP's C_GW_new, H_GW, N_GW_new, O_GW_new, S_h, Si and Zr_sv_GW, whose projectors are applied in real space on slabs. Structures were converged on r²SCAN+rVV10's own forces, to 0.03 eV/Å unless a doubt says otherwise, by our optimiser, in which a learned potential only chooses the next point. Each energy is then a single point from a fresh start, with its total moment held at a whole number. Where a closed shell on a slab had orbitals that polarise easily, or a narrow gap, a start with opposed moments was tried too, and a triplet if that won, if the gap was narrow or, in r²SCAN+rVV10, if one atom had filled and empty levels close together. A molecule with a small gap was tried at other total moments. Other methods began from r²SCAN+rVV10's moments, and on a slab kept an open shell's total. The lowest state is given, and that search can miss a lower one. The values in HSE06-D3(BJ), rev-vdW-DF2 and RPBE are such single points on r²SCAN+rVV10's structures, and not those methods' own minima or saddles. RPBE has no dispersion term, so can put a state that dispersion binds, as it does a large adsorbed molecule, far too high. Short launches in RPBE start each run, seed its spins, and print the charges of r²SCAN+rVV10's orbitals, which they then hold still. Their energies and forces, of which VASP can warn, aren't used.", "search": "Paths were searched with the potential PET-MAD (PET-MAD-S 1.6, learned from r²SCAN without spin), with D3(BJ) added. From 9 choices of reacting atoms it relaxed 202 poses with the bonds half made, tried to climb from 32 of them to saddles, and drove the bonds from 20 other starts, and found 31 paths, repeats included. The choices were of these sorts: at the grafted Zr, with the molecule's hydrogen going straight to the NMe₂; at the grafted Zr, with the molecule's proton passed on by an OH bonded to one Si; at the grafted Zr, with the molecule's proton passed on by an OH bonded to one Si and one Zr. A second learned potential made 168 further searches for saddles and relaxed 200 poses of the adsorbed gas. The path that is given began as the second potential's proposal. 9 of the lowest paths were then tried in DFT. The record gives one that runs downhill from the gas if there is one, and otherwise the lowest, preferring those without side reactions. Each saddle has a negative curvature in DFT, and was followed down on both sides. A lower path, or another reaction altogether, may exist. Any barrier between the gas and the path's start wasn't searched for in DFT.", "zero_point_terms": "They are harmonic, from the vibrations of 18 atoms at and around the reacting bonds, with all the others held. Each is for r²SCAN+rVV10's own states, and needn't suit a method whose value is between others. DFT's are from central differences of 0.03 Å, which soften the turning of an X–H, so that a free H₂'s or HF's reads up to about 200i cm⁻¹. "}, "known_errors": ["This sort of step missed our check against measurements. Against 4 measured apparent activation energies, of silanes with silica's OH and of water with Al–CH₃, with zero-point terms added, r²SCAN+rVV10 was off by 0.27 eV on average (31% of their mean size), and too low in 2. On the same structures the error was 0.26 eV (30%) in HSE06-D3(BJ), 0.28 eV (33%) in rev-vdW-DF2, 0.48 eV (56%) in RPBE. Of 5 differences over 0.3 eV between those cases, r²SCAN+rVV10 had the right sign in 3, and was off by 0.45 eV (55%) on average. One reference was measured in supercritical CO₂, and one is our slope through two measured rates. No barrier of a metal precursor, or on a nitride, was checked. As a rough test of energies, one molecule's ligand exchanges in r²SCAN+rVV10 released this share of a whole cycle's measured heat, which includes the film's condensation: 72% for Al₂O₃. These checks, and any counts of repeated searches, are from calculations in our DFT code, another code. On our DFT code's structures for 81 cases, VASP's barriers and energies differed from that code's by a mean 0.016 eV in r²SCAN+rVV10 (1.4% of their mean size), by 0.009 eV or less in HSE06-D3(BJ) and RPBE (under 1%), and by 0.031 eV in rev-vdW-DF2 (3%). In the 38 quickest of 64 cases that were repeated whole, r²SCAN+rVV10's values differed by a median 0.013 eV (1%). But three of those searches ended with another path or site, and had values up to fourfold, or 1.5 eV, apart.", "In 97 random steps of this kind, searched with one potential, a second search with twice the tries found a path more than 0.1 eV lower, or one with no barrier, in 16, where barriers averaged 0.9 eV. Three slower ones hadn't ended, and neither search can find a mechanism that wasn't among its routes.", "In our DFT code, a finer k-mesh moved barriers and reaction energies by under 0.01 eV on average (under 1%), and by 0.17 eV at most.", "Energies are electronic ones, extrapolated to no smearing, with no zero-point, thermal or entropy terms and no spin–orbit coupling. They hold for this slab and coverage, and the slab's size wasn't varied for this case."], "doubts": ["Some of these results are doubtful; see the notes after them."], "reacting_bonds": {"site_and_mechanism": "at the grafted Zr, with the molecule's hydrogen going straight to the NMe₂", "bonds_to_form": ["H141–N123", "Zr112–S140"], "bonds_to_break": ["S140–H141"], "bonds_free_to_break_or_stay": ["Zr112–N123"]}, "outcome": "One saddle was found on the path. The path's largest rise is from the path's end to the products apart.", "values": [{"quantity": "barrier", "definition": "The energy of the saddle less that of the adsorbed complex. The path itself starts 0.11 eV above the latter, and no barrier between those two was calculated.", "eV": {"r²SCAN+rVV10": 0.19, "HSE06-D3(BJ)": 0.28, "rev-vdW-DF2": 0.27, "RPBE": 0.4}, "agreement": "The slab's 3 methods with dispersion span 0.09 eV, or 47% of r²SCAN+rVV10's value.", "zero_point_term_to_add_eV": {"r²SCAN+rVV10": -0.04}}, {"quantity": "saddle's energy from the gas", "definition": "The energy of the saddle less that of the reactants apart. It's negative where the saddle lies below the gas's level.", "eV": {"r²SCAN+rVV10": -0.31, "HSE06-D3(BJ)": -0.24, "rev-vdW-DF2": -0.24, "RPBE": 0.34}, "agreement": "The slab's 3 methods with dispersion agree on the sign, and span 0.07 eV, or 23% of r²SCAN+rVV10's value. RPBE, without dispersion, has the opposite sign to r²SCAN+rVV10.", "zero_point_term_to_add_eV": {"r²SCAN+rVV10": 0.03}}, {"quantity": "reverse barrier", "definition": "The energy of the saddle less that of the path's end.", "eV": {"r²SCAN+rVV10": 0.85, "HSE06-D3(BJ)": 0.87, "rev-vdW-DF2": 0.76, "RPBE": 0.62}, "agreement": "The slab's 3 methods with dispersion span 0.11 eV, or 13% of r²SCAN+rVV10's value.", "zero_point_term_to_add_eV": {"r²SCAN+rVV10": -0.2}}, {"quantity": "largest rise", "definition": "Each method's own largest rise from one state to a later one, between the reactants and the products, among the states that it calculated. In r²SCAN+rVV10 it's from the path's end to the products apart.", "eV": {"r²SCAN+rVV10": 1.01, "HSE06-D3(BJ)": 0.92, "rev-vdW-DF2": 0.94, "RPBE": 0.4}, "agreement": "The slab's 3 methods with dispersion span 0.09 eV, or 9% of r²SCAN+rVV10's value.", "zero_point_term_to_add_eV": {"r²SCAN+rVV10": -0.08}}, {"quantity": "adsorption energy", "definition": "The energy of the adsorbed complex less that of the reactants apart. It's negative where the gas binds, before it reacts. Only places near the reacting sites were searched.", "eV": {"r²SCAN+rVV10": -0.51, "HSE06-D3(BJ)": -0.52, "rev-vdW-DF2": -0.51, "RPBE": -0.06}, "agreement": "The slab's 3 methods with dispersion agree on the sign, and span 0.01 eV, or 2% of r²SCAN+rVV10's value. RPBE, without dispersion, has the same sign as r²SCAN+rVV10.", "zero_point_term_to_add_eV": {"r²SCAN+rVV10": 0.07}}, {"quantity": "reaction energy", "definition": "The energy of the products apart less that of the reactants apart. It's negative where the step releases energy. The surface after was relaxed from this path's end, and may not be in its lowest form.", "eV": {"r²SCAN+rVV10": -0.16, "HSE06-D3(BJ)": -0.19, "rev-vdW-DF2": -0.06, "RPBE": -0.34}, "agreement": "The slab's 3 methods with dispersion agree on the sign, and span 0.13 eV, or 81% of r²SCAN+rVV10's value. RPBE, without dispersion, has the same sign as r²SCAN+rVV10.", "zero_point_term_to_add_eV": {"r²SCAN+rVV10": 0.16}}, {"quantity": "reaction energy to the lowest product found", "definition": "The same equation's energy, to the lowest product of a separate search over sites and conformers, which a learned potential proposed and DFT relaxed. No path to that product was calculated. This case's series take this value. Its route or site, before it relaxed: at the grafted Zr, with the molecule's hydrogen going straight to the NMe₂. In it Zr112 is bonded to O98, N114, N123, O104 and S140; S140 is bonded to H142 and Zr112.", "eV": {"r²SCAN+rVV10": -0.51, "HSE06-D3(BJ)": -0.57, "rev-vdW-DF2": -0.46, "RPBE": -0.81}, "agreement": "The slab's 3 methods with dispersion agree on the sign, and span 0.11 eV, or 22% of r²SCAN+rVV10's value. RPBE, without dispersion, has the same sign as r²SCAN+rVV10."}, {"quantity": "reaction energy before anything leaves", "definition": "The energy of the path's end less that of the reactants apart.", "eV": {"r²SCAN+rVV10": -1.17, "HSE06-D3(BJ)": -1.11, "rev-vdW-DF2": -1.0, "RPBE": -0.28}, "agreement": "The slab's 3 methods with dispersion agree on the sign, and span 0.17 eV, or 15% of r²SCAN+rVV10's value. RPBE, without dispersion, has the same sign as r²SCAN+rVV10.", "zero_point_term_to_add_eV": {"r²SCAN+rVV10": 0.24}}, {"quantity": "desorption energy of what leaves", "definition": "The energy of the products apart less that of the path's end. It includes the surface's relaxation afterwards, and no barrier to it was searched for.", "eV": {"r²SCAN+rVV10": 1.01, "HSE06-D3(BJ)": 0.92, "rev-vdW-DF2": 0.94, "RPBE": -0.06}, "agreement": "The slab's 3 methods with dispersion agree on the sign, and span 0.09 eV, or 9% of r²SCAN+rVV10's value. RPBE, without dispersion, has the opposite sign to r²SCAN+rVV10.", "zero_point_term_to_add_eV": {"r²SCAN+rVV10": -0.08}}], "rate_constants": {"about": "log₁₀ of rates in s⁻¹ over one saddle at one site, by harmonic transition-state theory. Each takes its method's energies, and r²SCAN+rVV10's quantum vibrations of the atoms that the zero-point terms cover, with those under 50 cm⁻¹ raised to that. The spread is that of the methods with dispersion. It isn't the whole error, since tunnelling, other paths, anharmonic motion and the other atoms' entropy are left out. None is given where a barrier is too low for the theory, or from a molecule that the method binds by under 3kT. They haven't been checked against measurements, and aren't rates of growth or etching.", "tables": [{"of": "From the gas over the saddle. It's for a free site and an ideal gas at 1 Torr, and holds while adsorbed molecules mostly desorb again. None is given where they would mostly fill the site. The products lie above this saddle, so the whole step can be far slower.", "rates": [{"celsius": 100, "log10_per_second": {"r²SCAN+rVV10": null, "HSE06-D3(BJ)": 4.6, "rev-vdW-DF2": 4.6, "RPBE": -3.3}}, {"celsius": 200, "log10_per_second": {"r²SCAN+rVV10": 4.8, "HSE06-D3(BJ)": 4.0, "rev-vdW-DF2": 4.0, "RPBE": -2.2}, "spread_in_decades": 0.8}, {"celsius": 300, "log10_per_second": {"r²SCAN+rVV10": 4.3, "HSE06-D3(BJ)": 3.6, "rev-vdW-DF2": 3.6, "RPBE": -1.5}, "spread_in_decades": 0.7}, {"celsius": 400, "log10_per_second": {"r²SCAN+rVV10": 4.0, "HSE06-D3(BJ)": 3.4, "rev-vdW-DF2": 3.4, "RPBE": -1.0}, "spread_in_decades": 0.6}]}, {"of": "From the adsorbed complex over the saddle. The molecule can desorb instead, so this doesn't rank gases by how readily they react. The products lie above this saddle, so the whole step can be far slower.", "rates": [{"celsius": 100, "log10_per_second": {"r²SCAN+rVV10": 10.0, "HSE06-D3(BJ)": 8.8, "rev-vdW-DF2": 8.9, "RPBE": null}, "spread_in_decades": 1.2}, {"celsius": 200, "log10_per_second": {"r²SCAN+rVV10": 10.4, "HSE06-D3(BJ)": 9.5, "rev-vdW-DF2": 9.6, "RPBE": null}, "spread_in_decades": 0.9}, {"celsius": 300, "log10_per_second": {"r²SCAN+rVV10": 10.7, "HSE06-D3(BJ)": 9.9, "rev-vdW-DF2": 10.0, "RPBE": null}, "spread_in_decades": 0.8}, {"celsius": 400, "log10_per_second": {"r²SCAN+rVV10": 10.9, "HSE06-D3(BJ)": 10.2, "rev-vdW-DF2": 10.3, "RPBE": null}, "spread_in_decades": 0.7}]}, {"of": "Backwards from the path's end over the saddle. The molecule can desorb instead, so this doesn't rank gases by how readily they react.", "rates": [{"celsius": 100, "log10_per_second": {"r²SCAN+rVV10": 4.2, "HSE06-D3(BJ)": 4.0, "rev-vdW-DF2": 5.5, "RPBE": null}, "spread_in_decades": 1.5}, {"celsius": 200, "log10_per_second": {"r²SCAN+rVV10": 6.2, "HSE06-D3(BJ)": 6.0, "rev-vdW-DF2": 7.1, "RPBE": null}, "spread_in_decades": 1.1}, {"celsius": 300, "log10_per_second": {"r²SCAN+rVV10": 7.4, "HSE06-D3(BJ)": 7.3, "rev-vdW-DF2": 8.2, "RPBE": null}, "spread_in_decades": 0.9}, {"celsius": 400, "log10_per_second": {"r²SCAN+rVV10": 8.3, "HSE06-D3(BJ)": 8.2, "rev-vdW-DF2": 9.0, "RPBE": null}, "spread_in_decades": 0.8}]}]}, "notes": ["HSE06-D3(BJ)'s exact exchange is on VASP's coarser grid (PRECFOCK = Fast). "], "states": {"about": "All of these are r²SCAN+rVV10's, unless a key names another method. An atom's number is its place in the cell, and a bonded neighbour is any atom within about 1.3 times the sum of the covalent radii, which at a saddle can be a mere contact. Energies count from the surface before the step, with any arriving gas far away. An imaginary wavenumber is from DFT's curvature along a direction that the optimiser's model gave, so its size is roughly a lower limit. Stiff vibrations are the harmonic ones above 1300 cm⁻¹, of the atoms around the reacting bonds alone. A slab's gap and edges are those of the whole thin slab at its k-points, surface states and underside included, so they aren't the material's own. Where a molecule has no bound empty level, its LUMO is a state of its box. The dipole is the whole cell's, and is positive where its positive end is on top. Bader's charges are from VASP's smooth valence density, in basins that critic2 found, and in tests lay up to 0.23 e from those of our DFT code (about 6% of Si's, and 10% of H's). ", "in_order": [{"state": "the surface before the step", "is": "a minimum", "lengths_Å": {"Zr112–N123": 2.04}, "bonded_neighbours_Å": {"Zr112": "O98 2.01, O104 2.57, N123 2.04, N114 2.05, N132 2.15", "N123": "C122 1.45, C124 1.45, Zr112 2.04"}, "bader_charges_e": {"Zr112": 2.45, "N123": -1.28}, "gap_eV": {"r²SCAN+rVV10": 3.79, "HSE06-D3(BJ)": 4.57}, "band_edges_from_the_vacuum_eV": {"r²SCAN+rVV10": {"highest_filled": -4.99, "lowest_empty": -1.2}, "HSE06-D3(BJ)": {"highest_filled": -5.61, "lowest_empty": -1.03}}, "dipole_e_Å": 0.33}, {"state": "the arriving gas", "is": "a molecule of H₂S", "lengths_Å": {"S140–H141": 1.34}, "stiff_vibrations_per_cm": [2692, 2705], "bonded_neighbours_Å": {"S140": "H141 1.34, H142 1.34", "H141": "S140 1.34"}, "bader_charges_e": {"S140": 0.12, "H141": -0.06}, "homo_lumo_gap_eV": {"r²SCAN+rVV10": 6.15, "HSE06-D3(BJ)": 6.45}}, {"state": "the adsorbed complex", "is": "a minimum off the path, the lowest that was found with the gas whole, which may lie at another site", "energy_eV": -0.51, "lengths_Å": {"S140–H141": 1.34, "S140–H108": 2.28, "H142–O106": 2.29}, "bonded_neighbours_Å": {"O106": "H110 0.97, Si83 1.64", "H108": "O104 0.98", "S140": "H141 1.34, H142 1.35", "H141": "S140 1.34", "H142": "S140 1.35"}, "bader_charges_e": {"O106": -1.49, "H108": 0.65, "S140": 0.04, "H141": 0.0, "H142": 0.01, "sum over the atoms from the gas": 0.05}, "gap_eV": {"r²SCAN+rVV10": 3.79, "HSE06-D3(BJ)": 4.54}, "dipole_e_Å": 0.35}, {"state": "the path's start", "is": "a minimum", "energy_eV": -0.4, "lengths_Å": {"H141–N123": 2.27, "Zr112–S140": 3.84, "S140–H141": 1.36, "Zr112–N123": 2.05}}, {"state": "the saddle", "is": "a saddle", "energy_eV": -0.31, "lengths_Å": {"H141–N123": 1.51, "Zr112–S140": 3.28, "S140–H141": 1.52, "Zr112–N123": 2.13}, "angles_deg": {"S140–H141–N123": 174, "Zr112–N123–H141": 79, "H141–S140–Zr112": 42, "N123–Zr112–S140": 64}, "imaginary_wavenumber_per_cm": 404, "bonded_neighbours_Å": {"Zr112": "O98 2.03, O104 2.43, N114 2.07, N132 2.11, N123 2.13, H141 2.37", "N123": "C122 1.46, C124 1.46, Zr112 2.13", "S140": "H142 1.34, H141 1.52", "H141": "S140 1.52, Zr112 2.37"}, "bader_charges_e": {"Zr112": 2.49, "N123": -1.24, "S140": -0.33, "H141": 0.24}, "gap_eV": {"r²SCAN+rVV10": 3.54, "HSE06-D3(BJ)": 4.52}, "dipole_e_Å": 0.53}, {"state": "the path's end", "is": "a minimum", "energy_eV": -1.17, "lengths_Å": {"H141–N123": 1.02, "Zr112–S140": 2.64, "S140–H141": 2.49, "Zr112–N123": 2.39}, "bonded_neighbours_Å": {"Zr112": "O98 2.05, O104 2.38, N114 2.09, N132 2.13, N123 2.39, S140 2.64, C133 2.87", "N123": "H141 1.02, C122 1.47, C124 1.48, Zr112 2.39", "S140": "H142 1.34, Zr112 2.64", "H141": "N123 1.02"}, "bader_charges_e": {"Zr112": 2.48, "N123": -1.22, "S140": -0.55, "H141": 0.47}, "gap_eV": {"r²SCAN+rVV10": 3.31, "HSE06-D3(BJ)": 4.25}, "dipole_e_Å": 0.62}, {"state": "the surface after the step", "is": "a minimum", "lengths_Å": {"Zr112–S140": 2.52}, "stiff_vibrations_per_cm": [2658, 3711], "bonded_neighbours_Å": {"Zr112": "O98 2.03, O104 2.32, N132 2.06, N114 2.08, S140 2.52, C115 2.86", "S140": "H142 1.34, Zr112 2.52"}, "bader_charges_e": {"Zr112": 2.4, "S140": -0.53}, "gap_eV": {"r²SCAN+rVV10": 3.96, "HSE06-D3(BJ)": 4.84}, "band_edges_from_the_vacuum_eV": {"r²SCAN+rVV10": {"highest_filled": -5.46, "lowest_empty": -1.5}, "HSE06-D3(BJ)": {"highest_filled": -6.07, "lowest_empty": -1.23}}, "dipole_e_Å": 0.29}, {"state": "the leaving gas", "is": "a molecule of C₂H₇N", "lengths_Å": {"H141–N123": 1.01}, "bonded_neighbours_Å": {"N123": "H141 1.01, C122 1.45, C124 1.45", "H141": "N123 1.01"}, "bader_charges_e": {"N123": -1.14, "H141": 0.39}, "homo_lumo_gap_eV": {"r²SCAN+rVV10": 5.13, "HSE06-D3(BJ)": 5.61}}]}, "structures": {"about": "Positions in Å of the reacting groups and the atoms that hold them, with the vacuum along +z. The slab is periodic in its plane, so two bonded atoms may be printed a cell apart. The minima and saddles are r²SCAN+rVV10's.", "the path's start": "O98 1.77 11.21 13.80; O104 4.69 11.75 14.22; Zr112 2.61 11.62 15.59; N114 4.09 10.85 16.82; C122 0.84 10.34 17.93; N123 0.96 10.99 16.64; C124 -0.36 11.26 16.07; H125 1.82 10.05 18.31; H126 0.21 9.44 17.87; H127 0.37 11.02 18.67; H128 -0.28 11.80 15.12; H129 -0.92 10.33 15.88; H130 -0.96 11.87 16.76; N132 2.44 13.71 15.97; C133 3.63 14.55 15.77; S140 2.37 7.79 15.84; H141 1.71 8.98 15.88; H142 1.58 7.30 14.88", "the saddle": "O98 1.73 11.22 13.82; O104 4.69 11.72 14.21; Zr112 2.69 11.56 15.57; N114 4.18 10.97 16.88; C122 1.00 10.59 18.12; N123 1.02 10.85 16.68; C124 -0.35 10.87 16.15; H125 2.01 10.41 18.48; H126 0.40 9.70 18.34; H127 0.57 11.43 18.67; H128 -0.34 11.08 15.08; H129 -0.85 9.91 16.32; H130 -0.95 11.65 16.65; N132 2.48 13.62 15.97; C133 3.64 14.50 15.82; S140 2.37 8.30 15.76; H141 1.62 9.55 16.21; H142 1.47 8.01 14.82", "the path's end": "O98 1.70 11.32 13.77; O104 4.68 11.63 14.15; Zr112 2.74 11.56 15.51; N114 4.25 11.27 16.94; C122 0.57 11.05 17.97; N123 0.60 11.15 16.50; C124 -0.58 11.84 15.94; H125 1.38 10.39 18.29; H126 -0.38 10.65 18.32; H127 0.72 12.04 18.41; H128 -0.52 11.81 14.85; H129 -1.51 11.35 16.27; H130 -0.60 12.88 16.26; N132 2.33 13.58 16.07; C133 3.57 14.30 15.76; S140 2.68 8.93 15.74; H141 0.58 10.19 16.15; H142 1.82 8.59 14.76"}, "notes_on_the_results": {"doubts": ["The prepared surface is metastable. In r²SCAN+rVV10 the step before also gave a product 0.74 eV lower, in which a further proton or ligand had moved."]}, "run_times": ["search for the lowest product with the learned potential PET-MAD and D3(BJ), 2 runs (142 to 149 atoms): 798 to 1,055 s each on 16 vCPUs (AMD EPYC).", "first guesses at the step's saddles with the learned potential PET-MAD and D3(BJ), 2 runs (142 to 149 atoms): 508 to 908 s each on 16 vCPUs (AMD EPYC, Intel Xeon).", "relaxations with a learned potential, and not DFT, 3 runs (132 to 142 atoms): 31 to 80 s each on one shared H100.", "checks of the proposed structures with the learned potential PET-MAD and D3(BJ), 3 runs (142 to 149 atoms): 97 to 510 s each on 8 vCPUs (AMD EPYC, Intel Xeon).", "r²SCAN+rVV10 relaxation in VASP, with the learned potential PET-MAD choosing the steps (112 atoms): 765 s on 16 vCPUs (AMD EPYC).", "r²SCAN+rVV10 single point in VASP, after a rough start in RPBE, 20 runs (112 to 142 atoms): 283 to 1,584 s each on 32 vCPUs (AMD EPYC, Intel Xeon).", "r²SCAN+rVV10 relaxation of a molecule in VASP, with the learned potential PET-MAD choosing the steps, 6 runs (3 to 37 atoms): 68 to 2,832 s each on 8 vCPUs (AMD EPYC, Intel Xeon).", "r²SCAN+rVV10 single point of a molecule in VASP, after a rough start in RPBE, 4 runs (3 to 37 atoms): 72 to 301 s each on 8 vCPUs (AMD EPYC, Intel Xeon).", "r²SCAN+rVV10 relaxation in VASP, with the learned potential PET-MAD choosing the steps, 16 runs (132 to 142 atoms): 394 to 1,753 s each on 32 vCPUs (AMD EPYC, Intel Xeon).", "search for the step's paths with the learned potential PET-MAD and D3(BJ) (142 atoms): 13,023 s on 16 vCPUs (AMD EPYC).", "searches for saddles and their ends with a learned potential, and not DFT, 3 runs (142 atoms): 36 to 363 s each on one shared H100.", "turning groups about their bonds, with no energies: 3 s on 4 vCPUs (AMD EPYC).", "r²SCAN+rVV10 search for saddles and their ends in VASP, with the learned potential PET-MAD choosing the steps (142 atoms): 9,593 s on 32 vCPUs (AMD EPYC).", "rev-vdW-DF2 single point in VASP, after a rough start in RPBE, 6 runs (132 to 142 atoms): 540 to 958 s each on 16 vCPUs (AMD EPYC).", "RPBE single point in VASP, after a rough start in RPBE, 6 runs (132 to 142 atoms): 370 to 607 s each on 16 vCPUs (AMD EPYC).", "HSE06-D3(BJ) single point in VASP, after a rough start in RPBE, 6 runs (132 to 142 atoms): 1,682 to 2,800 s each on 32 vCPUs (AMD EPYC, Intel Xeon).", "rev-vdW-DF2 single point of a molecule in VASP, after a rough start in RPBE, 2 runs (3 to 10 atoms): 44 to 96 s each on 8 vCPUs (AMD EPYC, Intel Xeon).", "RPBE single point of a molecule in VASP, after a rough start in RPBE, 2 runs (3 to 10 atoms): 30 to 34 s each on 8 vCPUs (Intel Xeon).", "HSE06-D3(BJ) single point of a molecule in VASP, after a rough start in RPBE, 2 runs (3 to 10 atoms): 36 to 48 s each on 8 vCPUs (Intel Xeon).", "r²SCAN+rVV10 force constants by finite differences in VASP, 5 runs (132 to 142 atoms): 6,756 to 24,254 s each on 32 vCPUs (AMD EPYC, Intel Xeon).", "r²SCAN+rVV10 force constants by finite differences in VASP, 2 runs (3 to 10 atoms): 723 to 2,418 s each on 8 vCPUs (Intel Xeon)."]}